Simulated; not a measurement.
{"formula": "NaRhUSe3", "space_group": "Cmcm", "property": "magnetic ground state among collinear orders", "method": {"name": "r²SCAN", "program": "dft", "known_error": "On compounds of Ce, Yb and the actinides in our tests, it told rightly whether a magnet has a net moment or is an antiferromagnet in 29 of 41, and gave moments to 30 of 43 that have no magnetic order. Its competing phases and elements may have used any of our builds. Put on one zero, their energies agreed within 0.13 meV per atom in nine of ten, but about one magnetic run in fifty ended in another state."}, "notes": ["The moments are spins alone, and a site's is that within a sphere whose radius is about 0.4 of its atom's shortest bond.", "A label such as Se1 counts that element's sites, in the structure's order.", "The values with spin–orbit coupling rest on a further run, with no atom moved and the spins started along c. All the others leave it out. A small change in an actinide's spin doesn't show that the coupling matters little.", "A partly filled 5f shell has several states in r²SCAN, and a calculation can end in one that is up to 0.1 eV per atom above the lowest, with another gap and another ranking of the magnetic orders.", "The moments on uranium are the spins alone, without the orbital moment, which opposes the spin and is usually as large or larger. The real moments on uranium, and their order, may be quite different, or they may vanish.", "r²SCAN puts the filled 5f levels of uranium too high and the empty ones too low, which can close a gap.", "r²SCAN can give a metal moments that are too large, or that the real one lacks, and can choose the wrong order."], "caution": "Some of these results are doubtful; see the notes after them.", "values": {"magnetic_order": "antiferromagnetic", "kind_of_order_is_decided_in_this_method": false, "net_moment_μB_per_formula_unit": 0.0, "site_moments_μB": {"Rh": [0.43, -0.43], "U": [1.71, -1.71], "Se1": [0.06, -0.06], "Se2": [0.1, -0.1]}, "with_spin_orbit": {"sizes_of_spin_moments_μB": {"Rh": 0.36, "U": 1.52}}, "without_it_on_the_same_k_points": {"sizes_of_spin_moments_μB": {"Rh": 0.42, "U": 1.72}}, "list_of_orders": [{"order": "the ground state's order (spins opposed in all of the Rh–U pairs at 3.23 Å, none of the U–U pairs at 3.79 Å, none at 5.19 Å, none of the Rh–U pairs at 7.35 Å and all of the U–U pairs at 7.44 Å)", "energy_meV_per_magnetic_atom": -2.8}, {"order": "Rh opposed to U (spins opposed in all of the Rh–U pairs at 3.23 Å, none of the U–U pairs at 3.79 Å, none at 5.19 Å, all of the Rh–U pairs at 7.35 Å and none of the U–U pairs at 7.44 Å)", "energy_meV_per_magnetic_atom": 0}, {"order": "spins opposed in none of the U–U pairs at 3.79 Å, all at 5.19 Å and all at 7.44 Å (no moment on Rh)", "energy_meV_per_magnetic_atom": 16.4}]}, "structure": {"cell": {"a": 3.788, "b": 14.384, "c": 10.378}, "sites": [["Na", "4c", 0, 0.2372, 0.25], ["Rh", "4c", 0, 0.5223, 0.25], ["U", "4a", 0, 0, 0], ["Se", "4c", 0, 0.914, 0.25], ["Se", "8f", 0, 0.3616, 0.5675]], "relaxed_in": "r²SCAN", "starting_structure": "a calculated one from the Alexandria database"}, "ground_state": {"method": "r²SCAN", "program": "dft", "energy_above_hull_meV_per_atom": 108}, "notes_on_the_results": {"notes": ["By their coarse meshes of k-points, the list's energies can be several meV off.", "The magnetic order is undecided, since the lowest states are too close to rank with confidence. One of them has a net moment of 1.1 μB per formula unit, and the values are for another. Spins are parallel out to 6.42 Å, and opposed in all of the U–U pairs at 7.44 Å and in none at 7.58 Å. The spins form alternating (010) layers, 7.2 Å apart.", "This is the lowest state found from 14 collinear starts. The list's distances and energies, per U, are from rougher runs with fewer k-points, on the structure relaxed from parallel spins. With the full k-points, and relaxed only where that promised a gain, this state lies 2.6 meV per U below the state that parallel spins led to. Relaxing this order promised next to no gain, so its structure is the one to which the parallel start relaxed. Some spins of a parallel start turned over by themselves, so there is no relaxed parallel state to compare with. The list leaves out further states, from +17.3 up."]}}